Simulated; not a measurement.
{"formula": "Cu2FeSnSe4", "space_group": "I-42m", "property": "surface energy and band edges", "of": {"face": "(0 0 1)", "termination": "half a plane of Cu, with 2 Se at 1.31 Å beneath it as cut"}, "method": {"name": "r²SCAN on a slab, with HSE06 for the band edges that are marked so", "program": "dft", "known_error": "Magnets with a gap are untested, and on ten faces of other crystals ionisation energies were on average 0.8 eV too low in r²SCAN and 0.4 eV off in HSE06, and up to 1.7 and 1.1 too low."}, "notes": ["The slab was started in the crystal's magnetic order, and no other was tried at the face.", "The moments are sizes, for each element's outermost atoms, however deep those lie. Each is within a sphere whose radius is about 0.4 of its atom's shortest bond, so a change in that bond at the face changes the value by that alone.", "The cut leaves half of one plane on each side, and a face that ends in a whole plane can have very different values.", "The cut breaks 12.2 Cu–Se (2.41 Å) bonds per nm², for the two new faces together.", "The slab's atoms weren't shaken in DFT, so any distortion that orders the orbitals at the face may have been missed. In our tests with a U on six faces whose ions have a choice of orbitals, shaking lowered two surface energies, by 12 and 23%.", "The slab is bare and stoichiometric. A learned potential (PET-OMat) chose its cut and starting positions, from which r²SCAN relaxed it, with its middle held. A reconstruction may have been missed.", "The values leave out spin–orbit coupling.", "The remaining notes are on the crystal's structure and ground state.", "r²SCAN can choose the wrong magnetic order, or give one to a crystal that really has none."], "caution": "Some of these results are doubtful; see the notes after them.", "values": {"surface_energy_J_per_m2": 0.33, "ionisation_energy_eV": 4.91, "electron_affinity_eV": 4.6, "ionisation_energy_hse06_eV": 5.36, "electron_affinity_hse06_eV": 4.33, "gap_at_face_eV": 0.31, "tensile_surface_stress_averaged_over_directions_N_per_m": 0.1, "outer_atoms_move_out_from_slab_middle_A": {"Cu": -1.27}, "moment_within_spheres_of_topmost_atoms_μB": {"Fe": 3.33}, "their_moment_within_spheres_in_the_crystal_μB": {"Fe": 3.29}}, "structure": {"cell": {"a": 5.731, "c": 11.198}, "sites": [["Cu", "4d", 0, 0.5, 0.25], ["Fe", "2a", 0, 0, 0], ["Sn", "2b", 0, 0, 0.5], ["Se", "8i", 0.238, 0.238, 0.1334]], "relaxed_in": "r²SCAN", "starting_structure": "a calculated one from the Materials Project", "slab": {"atoms": 48, "thickness_A": 16.8, "surface_cell": {"a": 8.11, "b": 8.11, "gamma": 90.0}}}, "ground_state": {"method": "r²SCAN", "program": "dft", "energy_above_hull_meV_per_atom": 28, "magnetic_order": "antiferromagnetic"}, "notes_on_the_results": {"notes": ["Relaxing moves Cu atoms by up to 1.3 Å, so the values are of a face that has rearranged, and may no longer end as it was cut.", "The remaining notes are on the crystal's structure and ground state.", "Without a U, the gap in r²SCAN of a compound with moments on an open d shell can be several times too narrow."]}, "run_times": {"this_property": ["The learned potential PET-OMat, first guess at the structure, which DFT may not use (16 atoms): 9 s on 4 vCPUs (AMD EPYC).", "The learned potential PET-OMat, screening and relaxations of candidate slabs, 4 runs (at most 96 atoms): from 59 s (1 face) to 6.3 min (13 faces) on 16 vCPUs, summing to 11 min.", "r²SCAN relaxation in a fixed cell, 14 runs (spin-polarised, cell with vacuum): from 71 s (32 atoms, 9 k-points, 5 steps) to 14 min (64 atoms, 8 k-points, 17 steps) on 16 vCPUs (AMD EPYC), summing to 89 min.", "r²SCAN relaxation in a fixed cell (96 atoms, 18 k-points, spin-polarised, cell with vacuum, 8 steps): 15 min on 32 vCPUs (AMD EPYC).", "r²SCAN single point, 34 runs (spin-polarised): from 28 s (32 atoms, 4 k-points, cell with vacuum) to 15 min (96 atoms, 15 k-points, cell with vacuum) on 16 vCPUs (AMD EPYC), summing to 2.5 h.", "r²SCAN single point, 2 runs (96 atoms, 40 k-points, spin-polarised, cell with vacuum): 15 to 27 min each on 32 vCPUs.", "r²SCAN single point with band energies, 3 runs (spin-polarised, cell with vacuum): from 3.1 min (48 atoms, 16 k-points, bands at 20 k-points) to 20 min (128 atoms, 9 k-points, bands at 14 k-points) on 16 vCPUs (AMD EPYC), summing to 30 min.", "r²SCAN single point with band energies, 2 runs (16 atoms, bands at 1 k-point, spin-polarised): 32 s (3×3×3 k-mesh) and 61 s (64 k-points) on 4 vCPUs (AMD EPYC).", "HSE06 single point with band energies (16 atoms, 3×3×3 k-mesh, bands at 5 k-points, spin-polarised): 1.8 min on 16 vCPUs (AMD EPYC).", "HSE06 single point, 4 runs (spin-polarised, cell with vacuum): from 3.1 min (32 atoms, 4 k-points) to 18 min (48 atoms, 6 k-points) on 16 vCPUs (AMD EPYC), summing to 46 min.", "HSE06 single point (64 atoms, 6 k-points, spin-polarised, cell with vacuum): 9.7 min on 32 vCPUs (AMD EPYC).", "Together these used 123 vCPU-hours.", "These runs were for 7 cuts of its faces together."]}}